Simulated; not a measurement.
{"formula": "Ni9CuSb2", "space_group": "P4/mmm", "property": "Mössbauer parameters", "of": {"nucleus": "121Sb"}, "method": {"name": "r²SCAN", "program": "dft", "known_error": "In our tests its isomer shifts missed 16 measured ones by 0.5 mm/s on average, and its quadrupole couplings missed 83 measured ones of various elements, three of them Sb's, by 10% in the median."}, "notes": ["The parameters are for atoms at rest. Velocities are for the γ ray of 37.13 keV. The coupling is eQVzz, for the ground level's tabulated quadrupole moment Q of −543 mb (Stone, IAEA, INDC(NDS)-0833, 2021).", "The hyperfine field rests on the calculated magnetic order, leaves out its orbital and dipolar parts, and isn't given as a value. At Sb in Pd₂MnSb it was 15% too large (Phys. Rev. C 13, OSTI 7362589).", "The isomer shift is against InSb, from the density at the nucleus by a straight line that is fitted to the measured shifts of 16 sites. In our tests that line put InSb itself at +0.47 mm/s, and not at zero. How well it ranks similar crystals hasn't been tested.", "Spin–orbit coupling is left out, which can move the gradients at and beside Sb. In our tests it moved some heavy elements' by next to nothing, and Bi's in Bi₂Se₃ by over half.", "The gradients are those of the magnetic state, whose order, uneven filling of the orbitals or slight distortion can give a site a gradient or an asymmetry that the structure's symmetry forbids.", "The remaining notes are on the crystal's structure and ground state.", "r²SCAN can give a metal moments that are too large, or that the real one lacks, and can choose the wrong order."], "values": {"sites": {"Sb": {"isomer_shift_mm_per_s": 2.93, "quadrupole_coupling_mm_per_s": -0.72, "Vzz_1e21_V_per_m2": 1.64, "asymmetry": 0, "Vzz_axis": "along c", "contact_hyperfine_field_T": null}}}, "structure": {"cell": {"a": 3.658, "c": 10.723}, "sites": [["Ni", "1a", 0, 0, 0], ["Ni", "2e", 0, 0.5, 0.5], ["Ni", "2g", 0, 0, 0.332], ["Ni", "4i", 0, 0.5, 0.1534], ["Cu", "1c", 0.5, 0.5, 0], ["Sb", "2h", 0.5, 0.5, 0.3225]], "relaxed_in": "r²SCAN", "starting_structure": "a calculated one from the Alexandria database"}, "ground_state": {"method": "r²SCAN", "program": "dft", "energy_above_hull_meV_per_atom": 36, "magnetic_order": "ferromagnetic"}, "notes_on_the_results": {"notes": ["At Sb the calculation gives a contact hyperfine field of −0.5 T, counted as positive along the crystal's net spin moment.", "By Löwdin's projections, Sb's valence shell holds 1.61 s and 3.61 p electrons, of which the p orbital along the axis of Vzz holds 1.20 electrons, and the two across it 1.20 each on average. These counts move charge from anions to cations, so they compare only between sites with like neighbours, and to about 0.03 electron. In our tests an imbalance of under 0.2 electron followed the gradient poorly. In a few test crystals an s electron was worth about −19 mm/s of shift, and a p electron +1."]}, "run_times": {"this_property": ["r²SCAN single point with electric field gradients, 2 runs (12 atoms, spin-polarised): 51 s (588 k-points) and 85 s (1,296 k-points) on 16 vCPUs (AMD EPYC).", "r²SCAN single point (12 atoms, 784 k-points, spin-polarised): 70 s on 16 vCPUs (AMD EPYC).", "Together these used 55 vCPU-minutes."]}}